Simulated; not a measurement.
{"formula": "AgHg2BSe4", "space_group": "I-4", "property": "surface energy and band edges", "of": {"face": "(1 0 2)", "terminations": ["Se, with AgHg2BSe2 at 0.35 Å beneath it as cut", "Se, with AgHg2BSe2 at 0.30 Å beneath it as cut"]}, "method": {"name": "r²SCAN+rVV10 on a slab, with HSE06 for the band edges that are marked so", "program": "dft", "known_error": "In our tests on ten faces, ionisation energies were on average 0.4 eV off in HSE06 and 0.8 in r²SCAN, and up to 1.1 and 1.7 too low (MgO), and seven faces' affinities 0.3 and 0.4 eV off on average, and up to 0.9 and 1.2; the surface energy is untested."}, "notes": ["The cut breaks 4.3 Hg–Se (2.66 to 2.71 Å), 2.1 Ag–Se (2.60 Å) and 2.1 B–Se (2.07 Å) bonds per nm², for the two new faces together.", "The slab's two sides differ, so its energy and stress are their means, and any pair of numbers is in the order of the terminations.", "The slab is bare and stoichiometric. A learned potential (PET-OMat) chose its cut and starting positions, from which r²SCAN+rVV10 relaxed it, with its middle held. A reconstruction may have been missed.", "The remaining notes are on the crystal's structure and ground state.", "r²SCAN+rVV10 puts Cu's and Ag's filled d levels too high, so such a compound's gap is typically 0.6 to 1.1 eV too narrow, and can close.", "With spin–orbit coupling a gap in r²SCAN+rVV10 is usually too narrow, so it needn't be nearer the real one than the gap without."], "caution": "Some of these results are doubtful; see the notes after them.", "structure": {"cell": {"a": 5.777, "c": 11.376}, "sites": [["Ag", "2a", 0, 0, 0], ["Hg", "2b", 0, 0, 0.5], ["Hg", "2c", 0, 0.5, 0.25], ["B", "2d", 0, 0.5, 0.75], ["Se", "8g", 0.1994, 0.2916, 0.8583]], "relaxed_in": "r²SCAN+rVV10", "starting_structure": "a calculated one from the Alexandria database", "slab": {"atoms": 72, "thickness_A": 18.2, "surface_cell": {"a": 5.78, "b": 16.21, "gamma": 90.0}}}, "values": {"mean_surface_energy_J_per_m2": 0.31, "ionisation_energy_eV": [5.44, 5.49], "electron_affinity_eV": [5.33, 5.39], "ionisation_energy_hse06_eV": [5.73, 5.8], "electron_affinity_hse06_eV": [5.06, 5.13], "mean_tensile_surface_stress_averaged_over_directions_N_per_m": 0.5, "outer_atoms_move_out_from_slab_middle_A": [{"Se": 0.16}, {"Se": 0.39}]}, "ground_state": {"method": "r²SCAN+rVV10", "program": "dft", "energy_above_hull_meV_per_atom": 49, "magnetic_order": "none"}, "notes_on_the_results": {"notes": ["The values leave out spin–orbit coupling, which takes the crystal's gap from 0.10 to 0.00 eV, and can move both band edges. If it inverts the bands, the real face may have states that cross the gap."]}, "run_times": {"this_property": ["The learned potential PET-OMat, first guess at the structure, which DFT may not use (8 atoms): 9 s on 4 vCPUs (AMD EPYC).", "The learned potential PET-OMat, screening and relaxations of candidate slabs, 4 runs (at most 128 atoms): from 1.7 min (1 face) to 8.9 min (13 faces) on 16 vCPUs (AMD EPYC), summing to 14 min.", "r²SCAN+rVV10 single point, 19 runs: from 20 s (48 atoms, 3 k-points, cell with vacuum) to 13 min (144 atoms, 20 k-points, cell with vacuum) on 16 vCPUs (AMD EPYC), summing to 45 min.", "r²SCAN+rVV10 single point, 9 runs: from 19 s (8 atoms, 144 k-points) to 2.8 min (48 atoms, 10 k-points, cell with vacuum) on 4 vCPUs, summing to 9.7 min.", "r²SCAN+rVV10 relaxation in a fixed cell, 2 runs (48 atoms, cell with vacuum): 7 s (8 k-points, 7 steps) and 7 s (6 k-points, 10 steps) on one H100 GPU.", "r²SCAN+rVV10 relaxation in a fixed cell, 2 runs (cell with vacuum): 3.2 min (80 atoms, 6 k-points, 10 steps) and 3.4 min (72 atoms, 8 k-points, 9 steps) on 16 vCPUs (AMD EPYC).", "r²SCAN+rVV10 single point with band energies, 2 runs (cell with vacuum): 3.8 min (80 atoms, 12 k-points, bands at 14 k-points) and 4.0 min (72 atoms, 10 k-points, bands at 22 k-points) on 16 vCPUs (AMD EPYC).", "r²SCAN+rVV10 single point with band energies, 2 runs (8 atoms, bands at 1 k-point): 10 s (75 k-points) and 10 s (5×5×5 k-mesh) on 4 vCPUs (AMD EPYC).", "HSE06 single point with band energies, 2 runs (8 atoms, 75 k-points): 31 s (bands at 2 k-points) and 33 s (bands at 3 k-points) on 16 vCPUs (AMD EPYC).", "HSE06 single point (8 atoms, 75 k-points): 37 s on 16 vCPUs (AMD EPYC).", "HSE06 single point (48 atoms, 3 k-points, cell with vacuum): 2.6 min on 16 vCPUs (AMD EPYC).", "Together these used 21 vCPU-hours and 14 s of an H100.", "These runs were for 7 cuts of its faces together."]}}